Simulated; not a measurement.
{"material": "CuAu(101) on Mo-ended Mo₂B(001) (CuAl₂ structure)", "family": "metal films on borides", "design": {"metal": "CuAu(101)", "substrate": "Mo2B(001):Mo"}, "interface": "CuAu(101) on Mo-ended Mo₂B(001) (CuAl₂ structure)", "metal_structure": "L1₀", "model": "A clean film on a clean face, at 0 K. It is strained to a common cell with at least six of its atoms to a layer, and never to a smaller one or a multiple of that, even where the two lattices match, so it usually meets the face at many different sites. The work of adhesion is the work to part them, or twice the metal's surface energy if that is less. The contact angle follows from it by the Young–Dupré equation.", "method": "r²SCAN+rVV10 with PAW at 450 eV, in the DFT code. The learned potential PET-MAD searched for the face's reconstruction and the film's placing, and DFT relaxed the lowest that it found, with the ceramic's lower half held and the film's outer layers rigid. There is no dipole correction. Each material's crystal and surface energy, and an insulator's band edges, were calculated once beforehand, and aren't among this design's timed runs.", "check_against_measurements": {"summary": "The work of adhesion was compared with published wetting, mostly read at second hand (Samsonov 1973, Passerone 2006 and 2007, and others). Nearly all is of liquid drops, whose works were divided by 0.78, the median ratio of the liquids' measured tensions to the calculated surface energies. On 18 pairs, changes were 1.21 J/m² off, against 1.36 for predicting none. All 18 were calculated to wet fully, though 13 were measured at over 90°, perhaps on oxidised faces. Each value is then twice the metal's surface energy, whatever the substrate. With one disputed pair, Cu on TiB₂, the method is no better than predicting no change. The height is unchecked. Those pairs are all on TiB₂, ZrB₂ and HfB₂, so the other borides are unchecked, as are films of Sb, Bi and compounds.", "properties": {"work of adhesion": {"bar": "missed, with an error in a change of 1.21 J/m² where at most 0.45 was allowed, and 55% of signs right where 80% were needed", "least_change_taken_as_resolved": "1.3 J/m²"}}}, "warnings": ["This face's ending names its highest atoms, or an ionic crystal's highest cation, which needn't make up its whole outer plane.", "The film is perfectly ordered, and none of its elements is let gather at a face. Its contact angle is only formal."], "work_of_adhesion_J_per_m2": 2.81, "work_to_part_J_per_m2": 3.88, "work_to_part_before_sides_relax_J_per_m2": 4.1, "work_to_part_by_PET_MAD_J_per_m2": 3.15, "given_back_as_sides_relax_J_per_m2": {"film": 0.13, "ceramic": 0.09}, "contact_angle_degrees": 0, "metal_surface_energy_J_per_m2": 1.41, "ceramic_surface_energy_mean_of_both_faces_J_per_m2": 3.36, "first_layer_above_highest_ceramic_atom_angstrom": 2.22, "first_layer_to_nearest_ceramic_atom": {"Au–Mo": {"least_angstrom": 2.71, "mean_angstrom": 2.75, "film_atoms": 7, "film_atoms_near_the_least": 7, "near_means_within_angstrom": 0.35}, "Au–B": {"least_angstrom": 3.43, "mean_angstrom": 3.76, "film_atoms": 7, "film_atoms_near_the_least": 4, "near_means_within_angstrom": 0.35}, "Cu–Mo": {"least_angstrom": 2.58, "mean_angstrom": 2.64, "film_atoms": 7, "film_atoms_near_the_least": 7, "near_means_within_angstrom": 0.35}, "Cu–B": {"least_angstrom": 3.36, "mean_angstrom": 3.68, "film_atoms": 7, "film_atoms_near_the_least": 3, "near_means_within_angstrom": 0.35}}, "in_the_top_angstrom_of_a_cell_of_the_bare_face": "4 Mo and 1 B", "area_angstrom2": 91.7, "film_principal_strains": [0.0331, -0.017], "angle_as_laid_between_film_shortest_in_plane_bond_and_face_shortest_repeat_degrees": 0.0, "k_mesh": [5, 2, 1], "crystals": ["Mo₂B is indexed in I4/mcm, with a = 5.530 Å, c = 4.740 Å, as DFT relaxed it. It started from the Crystallography Open Database's entry 1511240, which PET-MAD relaxed first.", "CuAu is indexed in P4/mmm, with a = 2.845 Å, c = 3.533 Å, as DFT relaxed it. It started from the Crystallography Open Database's entry 9004223, which PET-MAD relaxed first."], "structure_relaxed_by_PET_MAD": {"cell_angstrom": [[5.53, 0.0, 0.0], [0.0, 16.59, 0.0], [0.0, 0.0, 27.799]], "elements": ["Mo", "Mo", "Mo", "Mo", "Mo", "Mo", "Mo", "Mo", "Mo", "Mo", "Mo", "Mo", "B", "B", "B", "B", "B", "B", "Mo", "Mo", "Mo", "Mo", "Mo", "Mo", "Mo", "Mo", "Mo", "Mo", "Mo", "Mo", "B", "B", "B", "B", "B", "B", "Mo", "Mo", "Mo", "Mo", "Mo", "Mo", "Mo", "Mo", "Mo", "Mo", "Mo", "Mo", "B", "B", "B", "B", "B", "B", "Mo", "Mo", "Mo", "Mo", "Mo", "Mo", "Mo", "Mo", "Mo", "Mo", "Mo", "Mo", "B", "B", "B", "B", "B", "B", "Cu", "Cu", "Cu", "Cu", "Cu", "Cu", "Cu", "Au", "Au", "Au", "Au", "Au", "Au", "Au", "Cu", "Cu", "Cu", "Cu", "Cu", "Cu", "Cu", "Au", "Au", "Au", "Au", "Au", "Au", "Au", "Cu", "Cu", "Cu", "Cu", "Cu", "Cu", "Cu", "Au", "Au", "Au", "Au", "Au", "Au", "Au", "Cu", "Cu", "Cu", "Cu", "Cu", "Cu", "Cu", "Au", "Au", "Au", "Au", "Au", "Au", "Au"], "positions_angstrom": [[3.779, 15.543, 13.288], [3.775, 4.617, 13.293], [3.579, 10.06, 13.288], [1.039, 14.901, 13.294], [0.845, 3.717, 13.322], [0.998, 9.245, 13.268], [1.737, 12.029, 13.291], [1.731, 0.921, 13.364], [1.893, 6.602, 13.3], [4.587, 12.846, 13.352], [4.688, 1.768, 13.341], [4.462, 7.315, 13.28], [2.774, 13.792, 12.217], [2.782, 2.763, 12.32], [2.758, 8.307, 12.013], [5.526, 0.0, 12.068], [5.571, 5.56, 12.19], [5.481, 11.036, 12.222], [0.944, 12.897, 10.962], [0.983, 1.85, 10.98], [0.918, 7.346, 10.95], [3.714, 12.004, 10.981], [3.696, 0.974, 10.986], [3.712, 6.439, 10.929], [4.587, 14.746, 10.96], [4.578, 3.694, 10.966], [4.603, 9.25, 10.95], [1.853, 15.645, 10.95], [1.828, 4.573, 10.989], [1.806, 10.152, 10.934], [2.769, 13.819, 9.728], [2.77, 2.771, 9.698], [2.762, 8.297, 9.815], [0.003, 0.008, 9.811], [0.006, 5.511, 9.736], [-0.007, 11.075, 9.716], [3.703, 15.653, 8.545], [3.703, 4.593, 8.545], [3.703, 10.123, 8.545], [0.938, 14.763, 8.545], [0.938, 3.702, 8.545], [0.938, 9.233, 8.545], [1.828, 11.998, 8.545], [1.828, 0.938, 8.545], [1.828, 6.468, 8.545], [4.593, 12.888, 8.545], [4.593, 1.828, 8.545], [4.593, 7.358, 8.545], [0.0, 16.59, 7.391], [0.0, 5.53, 7.391], [0.0, 11.06, 7.391], [2.765, 13.825, 7.383], [2.765, 2.765, 7.383], [2.765, 8.295, 7.383], [0.929, 12.898, 6.202], [0.929, 1.838, 6.202], [0.929, 7.368, 6.202], [3.692, 11.989, 6.202], [3.692, 0.929, 6.202], [3.692, 6.459, 6.202], [4.601, 14.752, 6.202], [4.601, 3.692, 6.202], [4.601, 9.222, 6.202], [1.838, 15.661, 6.202], [1.838, 4.601, 6.202], [1.838, 10.131, 6.202], [2.765, 13.825, 5.5], [2.765, 2.765, 5.5], [2.765, 8.295, 5.5], [0.0, 16.59, 5.506], [0.0, 5.53, 5.506], [0.0, 11.06, 5.506], [5.833, 11.187, 15.388], [7.534, 25.618, 15.646], [9.539, 14.028, 15.633], [6.288, 18.713, 15.587], [7.965, 16.004, 15.55], [4.892, 20.81, 15.634], [8.865, 23.257, 15.612], [6.659, 13.595, 15.681], [8.675, 11.525, 15.62], [5.312, 16.322, 15.446], [7.668, 20.965, 15.622], [8.89, 18.439, 15.695], [6.016, 23.208, 15.647], [4.638, 25.559, 15.593], [7.337, 12.295, 17.878], [8.888, 26.557, 17.831], [5.607, 14.787, 17.819], [7.957, 19.499, 17.895], [9.608, 17.028, 17.829], [6.437, 21.791, 17.875], [4.877, 24.196, 17.885], [4.571, 12.363, 17.839], [6.111, 26.557, 17.824], [8.354, 14.699, 17.87], [5.181, 19.414, 17.877], [6.837, 17.106, 17.795], [9.22, 21.82, 17.861], [7.636, 24.167, 17.867], [4.885, 10.902, 20.083], [6.465, 25.123, 20.083], [8.835, 13.272, 20.083], [5.675, 18.013, 20.083], [7.255, 15.643, 20.083], [9.625, 20.383, 20.083], [8.045, 22.753, 20.083], [6.07, 13.272, 20.083], [7.65, 10.902, 20.083], [4.49, 15.643, 20.083], [6.86, 20.383, 20.083], [8.44, 18.013, 20.083], [5.28, 22.753, 20.083], [9.23, 25.123, 20.083], [6.439, 11.835, 22.299], [8.019, 26.055, 22.299], [4.859, 14.205, 22.299], [7.229, 18.945, 22.299], [8.809, 16.575, 22.299], [5.649, 21.315, 22.299], [9.599, 23.685, 22.299], [9.204, 11.835, 22.299], [5.254, 26.055, 22.299], [7.624, 14.205, 22.299], [4.464, 18.945, 22.299], [6.044, 16.575, 22.299], [8.414, 21.315, 22.299], [6.834, 23.685, 22.299]]}, "structure_relaxed_by_DFT": {"cell_angstrom": [[5.53, 0.0, 0.0], [0.0, 16.59, 0.0], [0.0, 0.0, 27.799]], "elements": ["Mo", "Mo", "Mo", "Mo", "Mo", "Mo", "Mo", "Mo", "Mo", "Mo", "Mo", "Mo", "B", "B", "B", "B", "B", "B", "Mo", "Mo", "Mo", "Mo", "Mo", "Mo", "Mo", "Mo", "Mo", "Mo", "Mo", "Mo", "B", "B", "B", "B", "B", "B", "Mo", "Mo", "Mo", "Mo", "Mo", "Mo", "Mo", "Mo", "Mo", "Mo", "Mo", "Mo", "B", "B", "B", "B", "B", "B", "Mo", "Mo", "Mo", "Mo", "Mo", "Mo", "Mo", "Mo", "Mo", "Mo", "Mo", "Mo", "B", "B", "B", "B", "B", "B", "Cu", "Cu", "Cu", "Cu", "Cu", "Cu", "Cu", "Au", "Au", "Au", "Au", "Au", "Au", "Au", "Cu", "Cu", "Cu", "Cu", "Cu", "Cu", "Cu", "Au", "Au", "Au", "Au", "Au", "Au", "Au", "Cu", "Cu", "Cu", "Cu", "Cu", "Cu", "Cu", "Au", "Au", "Au", "Au", "Au", "Au", "Au", "Cu", "Cu", "Cu", "Cu", "Cu", "Cu", "Cu", "Au", "Au", "Au", "Au", "Au", "Au", "Au"], "positions_angstrom": [[3.75, 15.62, 13.224], [3.714, 4.625, 13.238], [3.699, 10.129, 13.244], [0.962, 14.846, 13.226], [0.859, 3.728, 13.261], [0.808, 9.29, 13.221], [1.736, 11.99, 13.219], [1.76, 0.887, 13.308], [1.84, 6.556, 13.257], [4.687, 12.768, 13.309], [4.702, 1.786, 13.286], [4.617, 7.349, 13.223], [2.799, 13.801, 12.213], [2.779, 2.753, 12.24], [2.74, 8.32, 12.154], [5.531, 0.008, 11.986], [5.545, 5.542, 12.082], [5.508, 11.062, 11.951], [0.971, 12.922, 10.908], [0.978, 1.849, 10.932], [0.948, 7.36, 10.912], [3.684, 12.022, 10.926], [3.696, 0.972, 10.944], [3.703, 6.472, 10.913], [4.575, 14.741, 10.929], [4.576, 3.697, 10.922], [4.562, 9.214, 10.901], [1.851, 15.637, 10.915], [1.833, 4.58, 10.941], [1.834, 10.109, 10.906], [2.772, 13.826, 9.697], [2.767, 2.77, 9.714], [2.76, 8.288, 9.718], [-0.002, 0.005, 9.83], [0.003, 5.525, 9.774], [-0.006, 11.071, 9.822], [3.703, 15.653, 8.545], [3.703, 4.593, 8.545], [3.703, 10.123, 8.545], [0.938, 14.763, 8.545], [0.938, 3.702, 8.545], [0.938, 9.233, 8.545], [1.828, 11.998, 8.545], [1.828, 0.938, 8.545], [1.828, 6.468, 8.545], [4.593, 12.888, 8.545], [4.593, 1.828, 8.545], [4.593, 7.358, 8.545], [0.0, 16.59, 7.391], [0.0, 5.53, 7.391], [0.0, 11.06, 7.391], [2.765, 13.825, 7.383], [2.765, 2.765, 7.383], [2.765, 8.295, 7.383], [0.929, 12.898, 6.202], [0.929, 1.838, 6.202], [0.929, 7.368, 6.202], [3.692, 11.989, 6.202], [3.692, 0.929, 6.202], [3.692, 6.459, 6.202], [4.601, 14.752, 6.202], [4.601, 3.692, 6.202], [4.601, 9.222, 6.202], [1.838, 15.661, 6.202], [1.838, 4.601, 6.202], [1.838, 10.131, 6.202], [2.765, 13.825, 5.5], [2.765, 2.765, 5.5], [2.765, 8.295, 5.5], [0.0, 16.59, 5.506], [0.0, 5.53, 5.506], [0.0, 11.06, 5.506], [5.818, 11.133, 15.293], [7.506, 25.564, 15.501], [9.52, 14.012, 15.532], [6.303, 18.675, 15.506], [7.933, 15.938, 15.483], [4.89, 20.738, 15.517], [8.853, 23.217, 15.474], [6.652, 13.549, 15.64], [8.646, 11.501, 15.57], [5.319, 16.293, 15.395], [7.687, 20.906, 15.581], [8.903, 18.38, 15.645], [5.998, 23.149, 15.62], [4.58, 25.516, 15.598], [7.42, 12.278, 17.822], [8.95, 26.574, 17.783], [5.661, 14.806, 17.732], [8.049, 19.508, 17.838], [9.687, 17.006, 17.763], [6.54, 21.779, 17.82], [4.972, 24.201, 17.843], [4.651, 12.367, 17.714], [6.177, 26.55, 17.719], [8.397, 14.682, 17.785], [5.239, 19.404, 17.78], [6.908, 17.116, 17.695], [9.316, 21.83, 17.735], [7.715, 24.159, 17.749], [4.893, 10.855, 19.964], [6.473, 25.075, 19.964], [8.843, 13.225, 19.964], [5.683, 17.965, 19.964], [7.263, 15.595, 19.964], [9.633, 20.335, 19.964], [8.053, 22.705, 19.964], [6.078, 13.225, 19.964], [7.658, 10.855, 19.964], [4.498, 15.595, 19.964], [6.868, 20.335, 19.964], [8.448, 17.965, 19.964], [5.288, 22.705, 19.964], [9.238, 25.076, 19.964], [6.447, 11.788, 22.18], [8.027, 26.008, 22.18], [4.867, 14.158, 22.18], [7.237, 18.898, 22.18], [8.817, 16.528, 22.18], [5.657, 21.268, 22.18], [9.607, 23.638, 22.18], [9.212, 11.788, 22.18], [5.262, 26.008, 22.18], [7.632, 14.158, 22.18], [4.472, 18.898, 22.18], [6.052, 16.528, 22.18], [8.422, 21.268, 22.18], [6.842, 23.638, 22.18]]}, "work_of_adhesion_is_capped": "The calculated work to part is larger than the metal's own work of cohesion, so the work of adhesion is the latter. The work to part is the interface's, and a margin of under about 0.1 J/m² doesn't settle which would break first.", "run_times": ["search of a film's placings with PET-MAD (128 atoms): 90 s on 16 vCPUs (Intel Xeon).", "r²SCAN+rVV10 relaxation of a slab, 5 runs (56 to 128 atoms): 98 to 934 s each on 16 vCPUs (AMD EPYC, Intel Xeon)."]}